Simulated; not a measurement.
{"formula": "Ca3SeO6", "space_group": "R-3", "property": "spin–orbit splittings at the band edges", "method": {"name": "r²SCAN with spin–orbit coupling", "program": "dft", "known_error": "In our tests on 11 semiconductors with no atom heavier than tellurium, r²SCAN's split-off energies were typically 5% under the measured ones (in Carrier and Wei, arXiv:cond-mat/0403409), while its gaps are usually too narrow, and its spin splittings have had only one test against measurement (Sakano et al., arXiv:1205.3005)."}, "notes": ["The bands, and so the gap, were made self-consistent with spin–orbit coupling, with no atom moved.", "The crystal has an inversion, which with time reversal keeps every level twofold, so no band's spins are split.", "Coordinates of k are in the reciprocal axes of the conventional cell.", "The remaining notes are on the crystal's structure and ground state.", "The gap in r²SCAN is typically 20 to 30% too narrow, by our tests."], "values": {"r²SCAN_gap_without_the_coupling_eV": 2.99, "r²SCAN_gap_with_the_coupling_eV": 2.99, "valence_top_at": "zone-boundary point k = (0.5, 0.5, 0)", "conduction_bottom_at": "Γ", "valence_spin_splitting_meV": 0, "valence_spin_splitting_coefficient_α_eV_Å": 0, "conduction_spin_splitting_meV": 0, "conduction_spin_splitting_coefficient_α_eV_Å": 0}, "structure": {"cell": {"a": 9.181, "c": 10.778}, "sites": [["Ca", "18f", 0.0391, 0.2689, 0.2072], ["Se", "3a", 0, 0, 0], ["Se", "3b", 0, 0, 0.5], ["O", "18f", 0.026, 0.1716, 0.9016], ["O", "18f", 0.0264, 0.1768, 0.4063]], "relaxed_in": "r²SCAN", "starting_structure": "a calculated one from the Alexandria database"}, "ground_state": {"method": "r²SCAN", "program": "dft", "energy_above_hull_meV_per_atom": 28, "magnetic_order": "none"}, "notes_on_the_results": {"notes": ["Without the coupling, neither edge is a threefold level that lies clear of the other bands, so no split-off energy is given.", "The remaining notes are on the crystal's structure and ground state.", "Another structure of this formula, one built by analogy with a form of Ca₃TeO₆, in space group P2_1/c, lies 18 meV per atom below the crystal."]}, "run_times": {"this_property": ["r²SCAN+SOC single point with band energies (20 atoms, 54 k-points, with a search for the band edges over many further k-points): 14 s on 16 vCPUs (AMD EPYC)."]}}